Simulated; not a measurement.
{"material": "amorphous SiO₂/largely crystalline HfO₂ with an oxide layer of 75% Gd and 25% Mg", "family": "dipole layers between amorphous silica and largely crystalline hafnia", "design": {"dopant": "Gd", "codopant": "Mg", "share": 25}, "added_cations_1e14_per_cm2": {"Gd": 5.44, "Mg": 1.81}, "method": "Learned potentials made this structure. NEP89 quenched the two films, and PET-MAD relaxed them, and then, with every mass set to 25 u, melted the middle of the stack at 5000 K, held it at 3200 K for 4.5 ps, cooled it to 1400 K in 9 ps and then to 100 K, and relaxed it. r²SCAN in VASP at 420 eV (PAW, Γ point, dipole correction) then relaxed it for up to 12 steps, towards 0.12 eV/Å. Atoms tagged 0 stayed where the potentials put them, and those tagged 2 moved as one body. A threshold shift is the vacuum step of a blank, which is the same stack with a layer of HfO₂, less this stack's. The learned potential is poor for open 4f shells, so it melted Y in place of Gd, and only the DFT relaxation tells the two apart. There Gd is trivalent, with its 4f electrons held in the core, so their levels are left out of the gap. Our DFT code has no PAW file of Eu, Gd or Yb with 4f in the core, so VASP calculated these cells. The undoped ones are our DFT code's.", "check_against_measurements": "This method missed its check: for six elements, differences between mean shifts were 0.32 V off, where 0.25 was allowed and predicting no change gives 0.44. That supports a large change's direction, and not its size. The other quantities are unchecked. Measured with Gd alone, in other stacks: about −0.35 V from a cap of unknown dose, though +0.11 V without the gate's silicon overlayer (Caraveo-Frescas et al., Applied Physics Letters, 2012).", "limits": "There is no silicon channel, gate metal or fixed charge, and the layer was put at the interface by hand. The potentials have no explicit long-range electrostatics. PET-MAD's energies favour large dipoles more than r²SCAN's do, so it probably exaggerates differences between layers. The slab's free faces can set its gap. The melt's height is fixed by an assumed volume for each oxide, which the added thickness mostly repeats.", "note": "This is one small glass. Its step scatters from glass to glass by 0.6 to 1.2 V, depending on the layer, so only the mean of many is a prediction. A state's shares are of its weight inside VASP's PAW spheres, and another division would give other shares.", "zero_of_the_shifts": "The blank only adds HfO₂ to HfO₂, which should shift nothing, yet its vacuum step lies 0.26 ± 0.05 V from that of the stack with no layer, for an unknown cause. So the zero of these shifts is unsure by about that much, and those from the blank were mostly more negative than the measured ones.", "threshold_shift_of_all_cells_V": {"mean": -0.456, "standard_error": 0.075, "cells": 126, "mean_from_the_stack_with_no_layer": -0.186}, "r2SCAN": {"vacuum_step_hafnia_less_silica_eV": -0.5, "slab_gap_eV": 3.761, "highest_filled_state_shares": {"Si": 0.0, "O": 0.86, "Hf": 0.06, "Gd": 0.07, "Mg": 0.01}, "lowest_empty_state_shares": {"Si": 0.14, "O": 0.39, "Hf": 0.1, "Gd": 0.34, "Mg": 0.02}, "threshold_shift_V": -1.341, "largest_force_left_eV_per_angstrom": 0.166, "dopants": {"Gd": {"effective_coordination_number": 5.6, "oxygen_bond_angstrom": 2.298, "share_of_its_oxygens_on_Si": 0.57, "share_of_its_oxygens_on_Hf": 0.46}, "Mg": {"effective_coordination_number": 4.26, "oxygen_bond_angstrom": 2.001, "share_of_its_oxygens_on_Si": 0.78, "share_of_its_oxygens_on_Hf": 0.11}}, "Si_O_Si_bridges": 41, "oxygens_on_one_Si": 14, "O_O_bonds": 0}, "structure_from_the_learned_potentials": {"cell_angstrom": [10.5, 10.5, 29.0], "elements": "Si O O O O Si Si O O O Si O Si O O Si Si O Si Si O O O O O O O Si O O Si O O O O O O O Si O Si Si O O Si O Si O O O O Si O O O O Si O O O Si O O Si O O Si O O Si Si Si O O O O Hf O O Hf Hf O O O O O Hf O O O O O Hf O O O Hf O O O O O O Hf O O Hf Hf Hf O O O O O Hf O O Hf Hf Hf O O Hf O O Hf O O O O Hf Hf O O Hf O Hf O Hf Hf O Hf Hf O Gd O O O O Mg Gd O Mg O O Gd Gd Gd Gd O O O O", "tags": "1111101001001000110101010100110100111100100110101001001000011110010110111121112112111211121211222122111121221212211111122222212121221122221222221111111111111111111", "positions_angstrom": [[0.93, 3.904, 14.035], [6.26, 6.026, 12.03], [2.391, 8.648, 11.431], [5.464, 5.973, 14.406], [0.219, 4.85, 15.173], [1.683, 9.349, 5.98], [9.201, 6.87, 9.706], [3.358, 4.165, 8.576], [4.925, 0.256, 5.738], [8.789, 8.231, 10.601], [9.61, 0.079, 6.165], [5.833, 0.377, 8.205], [3.623, 1.658, 11.451], [0.012, 7.313, 8.857], [5.95, 8.423, 5.408], [5.747, 9.278, 8.475], [8.53, 2.196, 10.1], [2.207, 0.854, 11.863], [7.364, 8.308, 6.253], [7.314, 9.465, 13.695], [2.105, 6.207, 7.824], [0.384, 4.191, 12.486], [8.967, 1.576, 5.987], [6.842, 9.558, 12.097], [4.511, 8.769, 7.529], [5.443, 8.983, 10.03], [7.072, 8.589, 7.836], [4.584, 9.181, 5.935], [8.632, 0.577, 10.602], [4.79, 0.56, 11.64], [1.116, 0.447, 8.285], [3.842, 3.021, 12.264], [8.209, 4.13, 6.677], [3.106, 8.949, 5.257], [2.85, 6.866, 13.494], [6.948, 5.009, 16.437], [7.525, 3.042, 10.989], [7.207, 7.889, 14.094], [8.014, 2.541, 6.909], [8.266, 6.064, 8.577], [6.769, 6.41, 13.529], [0.682, 6.831, 7.452], [0.907, 7.991, 6.374], [0.104, 9.858, 11.72], [5.312, 9.549, 11.54], [1.533, 2.036, 8.27], [8.967, 9.699, 11.408], [8.243, 2.182, 8.481], [1.335, 4.9, 10.012], [2.145, 10.183, 7.292], [6.48, 2.259, 6.501], [1.601, 10.005, 11.155], [10.131, 0.107, 7.722], [10.202, 5.732, 6.796], [6.834, 10.458, 14.802], [7.892, 6.78, 6.083], [8.597, 5.654, 7.027], [3.987, 2.076, 7.31], [8.492, 9.428, 5.845], [9.432, 5.612, 10.813], [5.514, 4.864, 15.649], [3.581, 6.112, 10.301], [10.007, 2.967, 10.32], [5.31, 1.259, 6.942], [0.48, 10.253, 5.286], [3.552, 1.909, 9.877], [3.064, 2.584, 8.508], [1.409, 10.203, 9.625], [4.551, 8.641, 12.656], [2.675, 5.5, 9.143], [2.939, 8.385, 12.972], [0.114, 4.368, 10.886], [0.858, 2.301, 14.392], [5.49, 3.427, 14.879], [1.993, 9.207, 21.929], [8.943, 10.274, 18.135], [7.184, 9.172, 18.423], [5.45, 10.448, 17.946], [8.991, 9.207, 21.928], [3.786, 9.166, 18.486], [1.985, 6.685, 19.514], [3.743, 8.88, 23.742], [3.687, 7.816, 19.944], [1.825, 5.23, 17.947], [0.282, 0.115, 20.072], [1.988, 1.234, 21.728], [0.17, 3.917, 18.626], [0.207, 2.603, 20.093], [3.548, 5.336, 20.023], [5.492, 3.955, 21.928], [6.18, 2.411, 17.777], [8.993, 3.958, 21.931], [5.443, 6.542, 19.634], [8.86, 9.747, 13.143], [3.741, 1.188, 23.682], [0.241, 6.44, 23.692], [3.743, 10.319, 22.211], [7.293, 2.57, 19.972], [7.242, 6.438, 23.687], [1.993, 3.958, 21.926], [0.207, 7.823, 19.272], [7.184, 0.021, 20.016], [3.78, 0.025, 20.077], [5.581, 1.455, 19.543], [0.244, 3.629, 23.741], [7.286, 7.825, 19.883], [5.492, 7.734, 23.318], [0.241, 10.321, 22.212], [7.331, 3.949, 18.411], [7.24, 3.629, 23.743], [1.628, 2.653, 18.044], [0.241, 8.882, 23.741], [8.99, 1.235, 21.731], [9.084, 2.733, 18.085], [3.592, 4.014, 18.138], [9.121, 5.274, 18.025], [3.744, 2.683, 16.703], [9.046, 1.288, 19.601], [8.989, 6.704, 19.555], [8.991, 7.735, 23.318], [8.993, 6.486, 21.734], [3.743, 6.438, 23.69], [5.491, 2.483, 23.317], [5.489, 1.234, 21.731], [0.241, 1.188, 23.684], [1.951, 1.311, 19.651], [7.24, 8.88, 23.742], [3.812, 2.516, 19.549], [5.49, 6.482, 21.734], [8.593, 7.834, 17.594], [8.992, 2.483, 23.317], [1.991, 7.736, 23.321], [2.214, 10.491, 18.044], [7.374, 5.329, 20.031], [0.242, 5.073, 22.218], [5.493, 9.205, 21.925], [3.743, 5.072, 22.216], [7.242, 1.187, 23.688], [0.026, 8.919, 17.454], [7.242, 5.07, 22.216], [1.99, 6.486, 21.737], [1.992, 2.483, 23.313], [7.243, 10.321, 22.214], [3.742, 3.629, 23.741], [4.019, 5.385, 12.28], [0.185, 7.466, 16.057], [4.122, 5.289, 16.416], [2.36, 7.856, 17.682], [5.444, 4.825, 18.578], [7.795, 4.715, 11.846], [5.521, 1.372, 15.958], [0.239, 5.382, 20.088], [3.713, 2.843, 14.26], [3.676, 0.987, 14.881], [2.055, 9.314, 13.914], [2.101, 6.284, 15.781], [2.07, 1.334, 16.299], [8.947, 6.093, 15.889], [0.387, 0.122, 13.936], [0.328, 10.336, 16.019], [2.492, 4.384, 14.152], [5.467, 7.91, 18.086], [8.096, 5.514, 13.747]]}, "structure_after_r2SCAN": {"cell_angstrom": [10.5, 10.5, 29.0], "elements": "Si O O O O Si Si O O O Si O Si O O Si Si O Si Si O O O O O O O Si O O Si O O O O O O O Si O Si Si O O Si O Si O O O O Si O O O O Si O O O Si O O Si O O Si O O Si Si Si O O O O Hf O O Hf Hf O O O O O Hf O O O O O Hf O O O Hf O O O O O O Hf O O Hf Hf Hf O O O O O Hf O O Hf Hf Hf O O Hf O O Hf O O O O Hf Hf O O Hf O Hf O Hf Hf O Hf Hf O Gd O O O O Mg Gd O Mg O O Gd Gd Gd Gd O O O O", "tags": "1111101001001000110101010100110100111100100110101001001000011110010110111121112112111211121211222122111121221212211111122222212121221122221222221111111111111111111", "positions_angstrom": [[1.021, 3.815, 13.963], [6.32, 5.926, 11.919], [2.55, 8.677, 11.424], [5.566, 5.943, 14.329], [0.297, 4.722, 15.107], [1.683, 9.349, 5.98], [9.214, 6.817, 9.702], [3.358, 4.165, 8.576], [4.925, 0.256, 5.738], [8.775, 8.156, 10.573], [9.61, 0.079, 6.165], [5.833, 0.377, 8.205], [3.622, 1.637, 11.44], [0.012, 7.313, 8.857], [5.95, 8.423, 5.408], [5.747, 9.278, 8.475], [8.586, 2.108, 10.077], [2.189, 0.856, 11.828], [7.364, 8.308, 6.253], [7.396, 9.35, 13.586], [2.105, 6.207, 7.824], [0.425, 4.1, 12.438], [8.967, 1.576, 5.987], [6.85, 9.575, 12.05], [4.511, 8.769, 7.529], [5.447, 8.953, 10.02], [7.072, 8.589, 7.836], [4.584, 9.181, 5.935], [8.768, 0.487, 10.51], [4.766, 0.516, 11.583], [1.116, 0.447, 8.285], [3.871, 2.992, 12.238], [8.209, 4.13, 6.677], [3.106, 8.949, 5.257], [2.885, 6.882, 13.476], [7.053, 4.87, 16.326], [7.575, 2.863, 11.032], [7.344, 7.769, 13.926], [8.014, 2.541, 6.909], [8.266, 6.064, 8.577], [6.857, 6.303, 13.405], [0.682, 6.831, 7.452], [0.907, 7.991, 6.374], [0.194, 9.674, 11.659], [5.319, 9.526, 11.53], [1.533, 2.036, 8.27], [9.076, 9.608, 11.311], [8.243, 2.182, 8.481], [1.34, 4.874, 9.981], [2.145, 10.183, 7.292], [6.48, 2.259, 6.501], [1.676, 9.973, 11.124], [10.131, 0.107, 7.722], [10.202, 5.732, 6.796], [7.066, 10.284, 14.787], [7.892, 6.78, 6.083], [8.597, 5.654, 7.027], [3.987, 2.076, 7.31], [8.492, 9.428, 5.845], [9.449, 5.537, 10.776], [5.637, 4.771, 15.515], [3.568, 6.129, 10.294], [10.04, 2.912, 10.274], [5.31, 1.259, 6.942], [0.48, 10.253, 5.286], [3.546, 1.902, 9.867], [3.064, 2.584, 8.508], [1.437, 10.18, 9.602], [4.639, 8.618, 12.703], [2.675, 5.5, 9.143], [3.018, 8.411, 12.996], [0.137, 4.308, 10.854], [1.001, 2.216, 14.315], [5.633, 3.373, 14.686], [2.078, 8.958, 21.698], [8.96, 10.109, 17.954], [7.244, 8.958, 18.264], [5.53, 10.26, 17.759], [9.077, 8.958, 21.696], [3.899, 8.916, 18.324], [2.093, 6.433, 19.327], [3.828, 8.631, 23.51], [3.807, 7.576, 19.781], [1.93, 4.963, 17.775], [0.354, -0.142, 19.805], [2.074, 0.985, 21.496], [0.274, 3.674, 18.39], [0.292, 2.359, 19.856], [3.627, 5.088, 19.81], [5.577, 3.706, 21.696], [6.151, 2.297, 17.627], [9.078, 3.71, 21.7], [5.545, 6.349, 19.446], [8.915, 9.639, 13.009], [3.827, 0.939, 23.451], [0.326, 6.191, 23.461], [3.829, 10.07, 21.98], [7.377, 2.333, 19.754], [7.328, 6.19, 23.456], [2.079, 3.709, 21.695], [0.321, 7.581, 19.082], [7.245, -0.208, 19.822], [3.857, -0.206, 19.868], [5.65, 1.229, 19.344], [0.33, 3.38, 23.51], [7.366, 7.584, 19.694], [5.577, 7.485, 23.086], [0.326, 10.072, 21.981], [7.419, 3.757, 18.241], [7.326, 3.38, 23.512], [1.698, 2.352, 17.81], [0.327, 8.633, 23.51], [9.075, 0.986, 21.5], [9.144, 2.533, 17.881], [3.719, 3.801, 17.94], [9.232, 5.07, 17.844], [3.772, 2.579, 16.389], [9.115, 1.104, 19.397], [9.097, 6.479, 19.367], [9.077, 7.486, 23.087], [9.079, 6.237, 21.502], [3.829, 6.189, 23.458], [5.577, 2.234, 23.086], [5.575, 0.985, 21.5], [0.327, 0.939, 23.453], [2.02, 1.059, 19.42], [7.326, 8.631, 23.511], [3.874, 2.26, 19.294], [5.575, 6.233, 21.503], [8.687, 7.663, 17.471], [9.078, 2.234, 23.086], [2.076, 7.487, 23.09], [2.288, 10.177, 17.849], [7.492, 5.098, 19.827], [0.328, 4.824, 21.987], [5.578, 8.956, 21.694], [3.828, 4.823, 21.985], [7.328, 0.938, 23.457], [0.047, 8.827, 17.379], [7.328, 4.821, 21.984], [2.076, 6.237, 21.505], [2.078, 2.234, 23.082], [7.329, 10.072, 21.983], [3.827, 3.38, 23.51], [4.052, 5.345, 12.264], [0.288, 7.405, 15.966], [4.248, 5.132, 16.295], [2.565, 7.555, 17.541], [5.541, 4.635, 18.431], [7.804, 4.569, 11.786], [5.708, 1.253, 15.744], [0.339, 5.129, 19.871], [3.796, 2.804, 14.259], [3.927, 0.859, 14.612], [2.125, 9.368, 13.913], [2.189, 6.184, 15.7], [2.265, 1.001, 16.073], [9.05, 5.994, 15.756], [0.33, 0.099, 13.867], [0.295, 10.223, 15.927], [2.565, 4.351, 14.027], [5.571, 7.71, 17.898], [8.15, 5.363, 13.624]]}, "run_times": ["melt and quench of 2 cells with the learned potential PET-MAD, 64 runs (163 atoms): 2,871 to 4,697 s each on 4 vCPUs (AMD EPYC).", "r²SCAN relaxation in VASP, 126 runs (163 atoms): 988 to 4,144 s each on 16 vCPUs (AMD EPYC, Intel Xeon).", "HSE06 single point in VASP, 4 runs (163 atoms): 1,244 to 1,640 s each on 16 vCPUs (AMD EPYC, Intel Xeon)."]}